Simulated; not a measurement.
{"formula": "BaCe2MnN4", "space_group": "Cmcm", "property": "magnetic ground state among collinear orders", "method": {"name": "r²SCAN", "program": "dft", "known_error": "On insulators without a U in our tests, it told rightly whether a magnet has a net moment or is an antiferromagnet in 124 of 135, missed measured ordered moments by 0.4 μB on average, and gave an order to 9 of 22 that really have none. Its competing phases and elements may have used any of our builds. Put on one zero, their energies agreed within 0.13 meV per atom in nine of ten, but about one magnetic run in fifty ended in another state."}, "notes": ["The moments are spins alone, and a site's is that within a sphere whose radius is about 0.4 of its atom's shortest bond."], "caution": "Some of these results are doubtful; see the notes after them.", "structure": {"cell": {"a": 3.611, "b": 12.156, "c": 11.972}, "sites": [["Ba", "4c", 0, 0.0985, 0.25], ["Ce", "8f", 0, 0.3676, 0.0496], ["Mn", "4c", 0, 0.8292, 0.25], ["N", "4a", 0, 0, 0], ["N", "4c", 0, 0.4082, 0.25], ["N", "8f", 0, 0.2535, 0.6077]], "relaxed_in": "r²SCAN", "starting_structure": "a calculated one from the Alexandria database"}, "values": {"magnetic_order": "antiferromagnetic", "kind_of_order_is_decided_in_this_method": true, "net_moment_μB_per_formula_unit": 0.0, "site_moments_μB": {"Ce": [0.09, -0.09], "Mn": [3.22, -3.22]}, "list_of_orders": [{"order": "the ground state's order (spins opposed in all of the Mn–Mn pairs at 3.63 Å, half at 6.36 Å, half at 6.53 Å and none at 7.27 Å)", "energy_meV_per_magnetic_atom": -55}, {"order": "spins opposed in all of the Mn–Mn pairs at 3.63 Å, half at 6.36 Å, half at 6.53 Å and half at 7.27 Å", "energy_meV_per_magnetic_atom": -55}, {"order": "spins opposed in none of the Mn–Mn pairs at 3.63 Å, all at 6.36 Å, none at 6.53 Å and half at 7.27 Å (0.3 μB on Ce)", "energy_meV_per_magnetic_atom": -6.5}, {"order": "parallel spins (0.3 μB on Ce)", "energy_meV_per_magnetic_atom": 0}]}, "ground_state": {"method": "r²SCAN", "program": "dft", "energy_above_hull_meV_per_atom": 20}, "notes_on_the_results": {"notes": ["By their coarse meshes of k-points, the list's energies can be several meV off.", "Spins are opposed in all of the Mn–Mn pairs at 3.61 Å. The spins form (110) layers 1.2 to 2.3 Å apart, two up and two down.", "This is the lowest state found from 21 collinear starts. The list's distances and energies, per Mn, are from rougher runs with fewer k-points, on the structure relaxed from parallel spins. With the two compared states relaxed and with the full k-points, this state lies 61 meV per Mn below parallel spins. The list leaves out further states, from +12.3 up.", "Calculated moments can open a gap as narrow as this crystal's in one that is really a metal, as r²SCAN's do in TaSe₂, though a real gap may also be wider."]}}